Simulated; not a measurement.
{"formula": "Zr2Cu2Al", "space_group": "Cmmm", "property": "optical response and colour of a metal", "method": {"name": "r²SCAN", "program": "dft", "known_error": "In our tests on 21 metals, its reflectance near 633 nm missed the measured one by 4 percentage points in the median, but by 19 to 28 in copper, TiN and AuAl₂, and in an earlier test by 38 in VN."}, "notes": ["The spectrum is that of independent particles, without local fields or spin–orbit coupling. The free electrons' damping isn't calculated, but taken as 0.1 eV. The transitions between bands are smeared by 0.1 eV, and their lifetimes, which would smooth peaks and dips, are left out.", "A reflectance is a flat surface's at normal incidence, and the colour is that of its mirror reflection in daylight. They and ε are means over polarisations. The film is free-standing and has that mean ε, and the sunlight is AM1.5G. The sphere is far smaller than the wavelength, and a value for a range is a mean over photon energy.", "r²SCAN puts the filled d bands of Cu too high, so any transitions from them begin too low, in a true metal by some tenths of an eV.", "The lowest plasmon is taken as the first energy at which ε₁ rises through zero with an ε₂ under 2, or under 5 if that zero is sharp. The strongest peak of energy loss can lie far higher. Over 8 eV ε₁ often grazes zero, so the plasmon can be many eV wide, and another zero could have counted. Its energy hasn't been tested against measurement."], "values": {"unscreened_plasma_energy_of_free_electrons_eV": 4.11, "least_unscreened_plasma_energy_over_polarisations_eV": 3.47, "polarisation_of_plasmon_and_onset": "along c", "lowest_plasmon_eV": 15.03, "interband_onset_eV": null, "reflectance_percent": {"450 nm": 51, "550 nm": 54, "633 nm": 55, "650 nm": 56}, "permittivity_at_633_nm": {"ε1": -2.6, "ε2": 18}, "interband_ε2": {"0.5 eV": 91, "0.75 eV": 47, "1 eV": 36, "1.25 eV": 27, "1.5 eV": 25, "2 eV": 17, "3 eV": 12, "5 eV": 8.2}, "plasmonic_quality_−ε1/ε2_at_633_nm": 0.15, "colour_CIELAB": {"L*": 78, "a*": 0, "b*": 3, "C*": 3}, "sunlight_absorbed_by_an_opaque_piece_percent": 40, "daylight_through_a_10_nm_film_percent": 26, "width_of_hyperbolic_range_eV": 0.0, "absorption_of_a_small_sphere_in_water_um2_per_um3": {"400 to 700 nm": 18, "700 to 1350 nm": 5.3}, "mean_interband_ε2_from_800_to_2500_nm": 41}, "structure": {"cell": {"a": 4.169, "b": 13.023, "c": 3.106}, "sites": [["Zr", "4i", 0, 0.123, 0], ["Cu", "4j", 0, 0.3028, 0.5], ["Al", "2c", 0.5, 0, 0.5]], "relaxed_in": "r²SCAN", "starting_structure": "a calculated one from the Materials Project"}, "ground_state": {"method": "r²SCAN", "program": "dft", "energy_above_hull_meV_per_atom": 33, "magnetic_order": "none"}, "notes_on_the_results": {"notes": ["The free electrons' plasma energy is 4.11 eV (3.8 along a, 3.5 along b and 4.9 along c). The plasmon is given for light polarised along c, where the crystal conducts best. That polarisation's ε₁ first rises through zero at 3.12 eV, but with an ε₂ of 12 that is too damped to count as a plasmon. The lowest zero that is sharp, or has little loss, is the plasmon at 15.03 eV.", "For light polarised along c, the ε₂ of the transitions between bands is already over 1 at 0.3 eV, the lowest energy that is looked at, so no onset is given. A clear window, in which it stays under 1 just above the plasmon, is looked for only where the plasmon lies under 5 eV.", "At 633 nm, by axis, ε is −1.4 + 17i along a, 1.5 + 20i along b and −7.9 + 17i along c. Depending on the polarisation, it reflects 53% along a, 52% along b and 62% along c, a contrast of 10 points.", "The absorption of a small sphere of it in water has no strong, clear peak between 0.5 and 5 eV, but rises to 55 μm² per μm³ by 5 eV. The sphere's plasmon needs ε₁ near −3.5 and a small ε₂.", "From 5.55 eV to 6.46 eV, ε₁ is negative for one polarisation and positive for another, and that is the widest of several such stretches. But to count as hyperbolic it has to be larger in size than ε₂ in both, and no such range is 0.05 eV wide. Within that stretch it comes nearest at 5.96 eV, where ε is 1.2 + 7.2i along a, −2.1 + 7.9i along b and −2.2 + 8.4i along c."]}, "run_times": {"this_property": ["r²SCAN single point with independent-particle optics (5 atoms, 672 k-points, 336-point k-mesh for the optics, 70 bands, k·p interpolation between the k-points): 56 s on 4 vCPUs (AMD EPYC)."]}}